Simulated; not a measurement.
{"material": "amorphous SiO₂/largely crystalline HfO₂ with an oxide layer of 50% Mg and 50% Zr", "family": "dipole layers between amorphous silica and largely crystalline hafnia", "design": {"dopant": "Zr", "codopant": "Mg", "share": 50}, "added_cations_1e14_per_cm2": {"Mg": 3.63, "Zr": 3.63}, "method": "Learned potentials made this structure. NEP89 quenched the two films, and PET-MAD relaxed them, and then, with every mass set to 25 u, melted the middle of the stack at 5000 K, held it at 3200 K for 4.5 ps, cooled it to 1400 K in 9 ps and then to 100 K, and relaxed it. r²SCAN at 500 eV (PAW, Γ point, dipole correction) then relaxed it for up to 12 steps, towards 0.12 eV/Å. Atoms tagged 0 stayed where the potentials put them, and those tagged 2 moved as one body. The undoped stacks' and crystalline oxides' values were calculated beforehand in the DFT code, with the same PAW files. A threshold shift is the vacuum step of a blank, which is the same stack with a layer of HfO₂, less this stack's.", "check_against_measurements": "This method missed its check: for six elements, differences between mean shifts were 0.32 V off, where 0.25 was allowed and predicting no change gives 0.44. That supports a large change's direction, and not its size. The other quantities are unchecked. No measured shift was compared for Zr.", "limits": "There is no silicon channel, gate metal or fixed charge, and the layer was put at the interface by hand. The potentials have no explicit long-range electrostatics. PET-MAD's energies favour large dipoles more than r²SCAN's do, so it probably exaggerates differences between layers. The slab's free faces can set its gap. The melt's height is fixed by an assumed volume for each oxide, which the added thickness mostly repeats.", "note": "This is one small glass. Its step scatters from glass to glass by 0.6 to 1.2 V, depending on the layer, so only the mean of many is a prediction. A state's shares are as the DFT code divides it among the atoms, and another division would give other shares.", "zero_of_the_shifts": "The blank only adds HfO₂ to HfO₂, which should shift nothing, yet its vacuum step lies 0.26 ± 0.05 V from that of the stack with no layer, for an unknown cause. So the zero of these shifts is unsure by about that much, and those from the blank were mostly more negative than the measured ones. This layer's mean shift is negative from the blank and positive from the stack with no layer, so the calculation doesn't show which way it moves a threshold.", "threshold_shift_of_all_cells_V": {"mean": -0.186, "standard_error": 0.068, "cells": 127, "mean_from_the_stack_with_no_layer": 0.075}, "r2SCAN": {"vacuum_step_hafnia_less_silica_eV": -1.904, "slab_gap_eV": 3.761, "highest_filled_state_shares": {"Si": 0.03, "O": 0.95, "Hf": 0.0, "Zr": 0.0, "Mg": 0.02}, "lowest_empty_state_shares": {"Si": 0.0, "O": 0.4, "Hf": 0.59, "Zr": 0.01, "Mg": 0.0}, "threshold_shift_V": 0.071, "largest_force_left_eV_per_angstrom": 0.116, "dopants": {"Mg": {"effective_coordination_number": 4.13, "oxygen_bond_angstrom": 2.04, "share_of_its_oxygens_on_Si": 0.93, "share_of_its_oxygens_on_Hf": 0.14}, "Zr": {"effective_coordination_number": 5.38, "oxygen_bond_angstrom": 2.086, "share_of_its_oxygens_on_Si": 0.47, "share_of_its_oxygens_on_Hf": 0.47}}, "Si_O_Si_bridges": 38, "oxygens_on_one_Si": 20, "O_O_bonds": 0}, "structure_from_the_learned_potentials": {"cell_angstrom": [10.5, 10.5, 29.0], "elements": "Si O O O O Si O Si O O O O O O O O Si O O O O Si Si O Si Si Si Si O O O O O O O O O Si O O O Si Si O O O Si O Si Si Si Si O O Si O O O O O O O Si Si O O Si Si O Si O O Hf O O O Hf O O Hf O Hf Hf Hf O O O Hf Hf Hf O O O O O O O O O O O Hf O Hf Hf O O O Hf Hf O Hf O Hf O O O O O Hf Hf O O O O O Hf O O O O Hf Hf O Hf O O O O O O O Hf Hf O Zr Zr Mg Mg O O O O Mg Zr O O O Mg Zr O O O O", "tags": "11111001100110100000000001110111011111111100100110011011011010110000000121211111112121121212121212212222112111111121222221222111221221112222122211111111111111111111", "positions_angstrom": [[0.195, 9.177, 10.911], [3.837, 2.972, 16.939], [7.444, 9.908, 13.148], [0.851, 7.707, 10.776], [7.556, 6.42, 16.854], [8.188, 0.898, 6.998], [1.486, 5.811, 5.349], [1.678, 9.905, 13.481], [0.733, 5.726, 12.453], [5.612, 6.841, 7.346], [10.018, 4.666, 8.608], [8.017, 2.875, 10.157], [8.588, 5.113, 12.355], [2.063, 1.444, 7.969], [6.351, 7.329, 12.658], [3.98, 1.221, 6.02], [5.26, 0.381, 6.591], [0.76, 6.857, 7.664], [5.217, 0.581, 8.192], [10.128, 4.132, 6.102], [8.543, 2.496, 7.325], [6.962, 6.324, 8.144], [1.515, 7.2, 6.258], [6.756, 0.891, 6.186], [4.861, 9.972, 9.3], [1.662, 6.41, 11.249], [9.384, 2.286, 10.626], [8.074, 0.936, 13.205], [9.312, 0.175, 6.024], [4.704, 1.909, 11.944], [5.883, 4.399, 12.179], [3.061, 6.553, 12.089], [3.102, 7.544, 6.472], [8.84, 1.136, 14.619], [6.988, 2.121, 13.069], [1.962, 8.554, 14.299], [6.316, 9.43, 9.936], [8.094, 4.908, 16.859], [3.889, 0.097, 10.384], [10.3, 1.638, 9.452], [6.462, 5.721, 9.599], [7.263, 2.637, 18.806], [1.259, 4.335, 6.063], [4.125, 8.691, 8.607], [1.722, 5.53, 9.907], [7.865, 5.227, 7.279], [2.407, 1.551, 6.339], [8.217, 7.562, 14.357], [10.063, 4.533, 12.484], [0.943, 5.465, 8.486], [9.067, 4.085, 7.357], [7.831, 9.158, 9.329], [0.683, 2.519, 16.414], [0.387, 9.993, 7.888], [6.947, 8.425, 13.691], [9.223, 1.276, 11.998], [1.448, 0.438, 5.643], [5.928, 8.551, 14.979], [4.825, 3.161, 14.247], [7.754, 7.709, 8.577], [10.364, 3.442, 11.311], [8.077, 10.421, 8.343], [5.567, 2.911, 12.85], [3.402, 0.974, 11.675], [0.643, 8.482, 5.706], [5.111, 9.277, 6.267], [0.287, 9.986, 6.265], [4.492, 8.036, 7.15], [2.027, 2.975, 5.605], [0.948, 0.635, 8.889], [1.867, 4.512, 7.566], [2.099, 1.861, 11.592], [8.498, 9.744, 22.112], [9.578, 4.84, 17.603], [4.617, 9.737, 23.599], [3.433, 2.656, 19.834], [10.242, 0.868, 19.441], [0.408, 9.586, 12.469], [7.189, 3.818, 17.678], [2.537, 6.332, 18.152], [2.215, 4.576, 14.803], [5.142, 8.088, 19.578], [0.663, 0.982, 23.209], [2.366, 9.581, 18.439], [7.383, 0.995, 21.829], [9.005, 6.189, 20.002], [8.8, 9.787, 20.014], [5.914, 0.99, 23.223], [7.606, 9.815, 18.406], [3.255, 6.228, 22.118], [3.583, 9.68, 20.052], [1.808, 9.73, 23.637], [6.162, 6.354, 19.79], [4.617, 6.231, 23.6], [3.537, 6.214, 19.956], [1.81, 6.227, 23.637], [3.629, 0.682, 18.032], [7.062, 6.243, 23.651], [1.812, 2.728, 23.636], [4.511, 5.422, 17.691], [4.667, 4.487, 21.635], [0.665, 7.98, 23.214], [4.663, 0.985, 21.637], [0.664, 4.48, 23.213], [2.282, 2.451, 17.998], [10.457, 3.638, 13.786], [4.62, 2.739, 23.592], [8.607, 2.653, 19.738], [10.244, 0.72, 15.929], [10.212, 7.86, 19.517], [9.096, 0.669, 17.742], [4.864, 1.057, 19.537], [3.429, 6.612, 15.762], [10.313, 4.623, 19.518], [9.91, 0.994, 21.625], [1.004, 6.181, 19.638], [9.914, 7.988, 21.63], [4.667, 7.979, 21.64], [9.867, 9.743, 23.583], [5.914, 4.49, 23.225], [8.5, 6.243, 22.118], [3.819, 8.063, 17.979], [7.385, 7.991, 21.832], [7.063, 2.741, 23.645], [7.06, 9.741, 23.642], [1.234, 7.919, 17.914], [5.064, 4.821, 19.553], [6.119, 9.85, 19.872], [2.136, 0.98, 21.821], [9.869, 6.238, 23.591], [1.15, 0.606, 17.815], [8.498, 2.744, 22.114], [3.253, 9.731, 22.12], [0.846, 9.653, 19.832], [9.343, 7.581, 16.016], [0.675, 2.702, 19.447], [9.912, 4.492, 21.629], [2.141, 7.978, 21.828], [7.385, 4.496, 21.834], [2.137, 4.479, 21.823], [1.703, 4.555, 17.662], [9.871, 2.74, 23.585], [5.916, 7.987, 23.227], [3.253, 2.731, 22.115], [6.299, 8.427, 17.829], [2.133, 6.609, 14.245], [5.463, 7.19, 16.349], [7.363, 4.503, 10.821], [7.327, 5.607, 13.828], [10.093, 9.292, 15.699], [1.233, 10.166, 10.147], [9.134, 9.159, 10.379], [0.401, 6.431, 15.412], [0.676, 2.003, 12.837], [4.119, 4.368, 15.629], [6.648, 1.22, 18.261], [1.124, 0.688, 14.332], [5.787, 5.571, 15.162], [5.178, 6.236, 11.554], [0.312, 4.31, 15.726], [3.096, 10.302, 12.802], [5.998, 2.966, 19.782], [8.606, 4.582, 15.36], [9.026, 8.296, 17.945]]}, "structure_after_r2SCAN": {"cell_angstrom": [10.5, 10.5, 29.0], "elements": "Si O O O O Si O Si O O O O O O O O Si O O O O Si Si O Si Si Si Si O O O O O O O O O Si O O O Si Si O O O Si O Si Si Si Si O O Si O O O O O O O Si Si O O Si Si O Si O O Hf O O O Hf O O Hf O Hf Hf Hf O O O Hf Hf Hf O O O O O O O O O O O Hf O Hf Hf O O O Hf Hf O Hf O Hf O O O O O Hf Hf O O O O O Hf O O O O Hf Hf O Hf O O O O O O O Hf Hf O Zr Zr Mg Mg O O O O Mg Zr O O O Mg Zr O O O O", "tags": "11111001100110100000000001110111011111111100100110011011011010110000000121211111112121121212121212212222112111111121222221222111221221112222122211111111111111111111", "positions_angstrom": [[0.159, 9.191, 10.893], [3.847, 3.087, 16.759], [7.425, 10.001, 12.965], [0.795, 7.721, 10.667], [7.556, 6.545, 16.66], [8.188, 0.898, 6.998], [1.486, 5.811, 5.349], [1.686, 9.981, 13.423], [0.723, 5.78, 12.355], [5.612, 6.841, 7.346], [10.018, 4.666, 8.608], [8.0, 2.89, 10.056], [8.589, 5.174, 12.207], [2.063, 1.444, 7.969], [6.387, 7.396, 12.45], [3.98, 1.221, 6.02], [5.26, 0.381, 6.591], [0.76, 6.857, 7.664], [5.217, 0.581, 8.192], [10.128, 4.132, 6.102], [8.543, 2.496, 7.325], [6.962, 6.324, 8.144], [1.515, 7.2, 6.258], [6.756, 0.891, 6.186], [4.861, 9.972, 9.3], [1.651, 6.471, 11.168], [9.374, 2.323, 10.523], [8.059, 1.014, 13.059], [9.312, 0.175, 6.024], [4.686, 1.994, 11.802], [5.872, 4.467, 12.07], [3.041, 6.678, 12.002], [3.102, 7.544, 6.472], [8.785, 1.231, 14.488], [6.987, 2.205, 12.897], [2.028, 8.69, 14.313], [6.307, 9.428, 9.933], [8.108, 5.04, 16.656], [3.872, 0.089, 10.356], [10.287, 1.652, 9.376], [6.427, 5.752, 9.59], [7.283, 2.754, 18.589], [1.259, 4.335, 6.063], [4.125, 8.691, 8.607], [1.759, 5.537, 9.876], [7.865, 5.227, 7.279], [2.407, 1.551, 6.339], [8.212, 7.685, 14.175], [10.057, 4.59, 12.353], [0.943, 5.465, 8.486], [9.067, 4.085, 7.357], [7.818, 9.16, 9.322], [0.67, 2.644, 16.25], [0.387, 9.993, 7.888], [6.938, 8.511, 13.484], [9.242, 1.319, 11.891], [1.448, 0.438, 5.643], [5.885, 8.636, 14.739], [4.824, 3.199, 14.116], [7.754, 7.709, 8.577], [10.354, 3.497, 11.183], [8.077, 10.421, 8.343], [5.559, 2.978, 12.714], [3.391, 1.042, 11.582], [0.643, 8.482, 5.706], [5.111, 9.277, 6.267], [0.287, 9.986, 6.265], [4.492, 8.036, 7.15], [2.027, 2.975, 5.605], [0.948, 0.635, 8.889], [1.867, 4.512, 7.566], [2.089, 1.922, 11.439], [8.539, 9.86, 21.884], [9.59, 4.973, 17.402], [4.658, 9.853, 23.37], [3.461, 2.757, 19.622], [10.28, 0.977, 19.232], [0.409, 9.551, 12.459], [7.21, 3.933, 17.458], [2.563, 6.436, 17.946], [2.219, 4.704, 14.644], [5.176, 8.214, 19.352], [0.704, 1.098, 22.981], [2.39, 9.686, 18.216], [7.424, 1.111, 21.601], [9.052, 6.304, 19.776], [8.839, 9.907, 19.796], [5.956, 1.106, 22.994], [7.633, 9.935, 18.201], [3.296, 6.344, 21.89], [3.624, 9.787, 19.82], [1.849, 9.846, 23.408], [6.207, 6.485, 19.562], [4.658, 6.348, 23.372], [3.583, 6.324, 19.739], [1.851, 6.343, 23.409], [3.652, 0.782, 17.816], [7.104, 6.36, 23.422], [1.854, 2.845, 23.408], [4.534, 5.524, 17.483], [4.708, 4.603, 21.406], [0.707, 8.097, 22.985], [4.705, 1.101, 21.409], [0.706, 4.596, 22.984], [2.295, 2.551, 17.789], [10.451, 3.693, 13.649], [4.662, 2.855, 23.363], [8.626, 2.765, 19.518], [10.226, 0.845, 15.757], [10.246, 7.971, 19.296], [9.109, 0.797, 17.551], [4.889, 1.174, 19.305], [3.462, 6.702, 15.587], [10.372, 4.742, 19.294], [9.951, 1.11, 21.397], [1.049, 6.304, 19.442], [9.956, 8.105, 21.401], [4.709, 8.096, 21.412], [9.909, 9.86, 23.355], [5.955, 4.606, 22.996], [8.542, 6.359, 21.89], [3.848, 8.163, 17.758], [7.427, 8.108, 21.604], [7.104, 2.857, 23.416], [7.101, 9.857, 23.414], [1.255, 8.02, 17.702], [5.116, 4.949, 19.331], [6.163, 9.965, 19.667], [2.178, 1.096, 21.593], [9.91, 6.354, 23.363], [1.169, 0.707, 17.601], [8.54, 2.86, 21.886], [3.294, 9.847, 21.891], [0.894, 9.764, 19.621], [9.353, 7.688, 15.816], [0.701, 2.809, 19.246], [9.953, 4.608, 21.4], [2.182, 8.095, 21.6], [7.426, 4.613, 21.606], [2.178, 4.596, 21.595], [1.698, 4.67, 17.49], [9.912, 2.856, 23.357], [5.957, 8.103, 22.999], [3.294, 2.848, 21.886], [6.312, 8.576, 17.592], [2.158, 6.744, 14.098], [5.478, 7.304, 16.143], [7.36, 4.504, 10.743], [7.319, 5.71, 13.643], [10.068, 9.416, 15.53], [1.203, 10.191, 10.164], [9.096, 9.174, 10.392], [0.408, 6.552, 15.231], [0.695, 2.095, 12.698], [4.134, 4.469, 15.443], [6.667, 1.338, 18.045], [1.12, 0.804, 14.202], [5.8, 5.664, 14.972], [5.231, 6.299, 11.326], [0.325, 4.431, 15.55], [3.088, 10.408, 12.739], [6.024, 3.084, 19.569], [8.624, 4.73, 15.158], [9.048, 8.412, 17.743]]}, "run_times": ["melt and quench of 2 cells with the learned potential PET-MAD, 64 runs (164 atoms): 2,145 to 4,724 s each on 4 vCPUs (AMD EPYC, Intel Xeon).", "r²SCAN relaxation, 127 runs (164 atoms): 98 to 1,416 s each on 16 vCPUs (AMD EPYC, Intel Xeon).", "HSE06 single point, 4 runs (164 atoms): 370 to 740 s each on 16 vCPUs (AMD EPYC, Intel Xeon)."]}